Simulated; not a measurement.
{"title": "H₂O breaking the last Ge–Ge back bond of (*Ge)Ge(OH)₃, on Ge(111), with one H on each top Ge atom (after 2 H₂O)", "sort": "cleavage of the last back bond", "process": "chemical etching, by neutral molecules or atoms in a vacuum, with no ions, light or solvent", "equation": "(*Ge)Ge(OH)₃ + H₂O(g) → *GeH + Ge(OH)₄(g)", "notation": "A star marks an atom that is bound to the rest of the solid, a dot a dangling bond, and (g) one molecule or atom in the gas.", "surface": "Ge(111), with one H on each top Ge atom. On the reacting Ge atom, OH took the place of H. The surface had already been through (*Ge)₃Ge(OH) + H₂O(g) → (*Ge)₂Ge(OH)₂ + *GeH. Then came (*Ge)₂Ge(OH)₂ + H₂O(g) → (*Ge)Ge(OH)₃ + *GeH. Each earlier step gave the lowest such product that a search found, whatever its barrier.", "molecules": ["H₂O, water"], "series": [{"series": "A molecule breaks one of a surface atom's bonds (the proton's relay: none; the surface: Ge(111), with one H on each top Ge atom; the site: 1; the bond: to *Ge (a back bond); the atom's end groups: (OH)₃; the atom's bonds to the solid: 1; the earlier steps: 2 × H₂O)", "what_changes": "the etchant", "here": "H₂O"}, {"series": "A molecule breaks one of a surface atom's bonds (the etchant: H₂O; the surface: Ge(111), with one H on each top Ge atom; the site: 1; the bond: to *Ge (a back bond); the atom's end groups: (OH)₃; the atom's bonds to the solid: 1; the earlier steps: 2 × H₂O)", "what_changes": "the proton's relay", "here": "none"}, {"series": "A molecule breaks one of a surface atom's bonds (the etchant: H₂O; the proton's relay: none; the atom's end groups: (OH)₃; the atom's bonds to the solid: 1; the earlier steps: 2 × H₂O; the kind of bond: one to the solid)", "what_changes": "the surface and its site", "here": "Ge(111), with one H on each top Ge atom; site 1; (*Ge)Ge(OH)₃; bond to *Ge (a back bond)"}, {"series": "A molecule breaks one of a surface atom's bonds (the etchant: H₂O; the proton's relay: none; the surface: Ge(111), with one H on each top Ge atom; the site: 1; the atom's end groups at first: (OH); the kind of bond: one to the solid; the earlier steps' gas: H₂O)", "what_changes": "the number of earlier steps on that atom", "here": "2, (*Ge)Ge(OH)₃, bond to *Ge (a back bond)"}], "method": {"slab": "The slab was cut from the bulk crystal, with 3 bilayers and an H-capped back. The lowest bilayer and its H are held. For this record DFT relaxed all but the 27 held atoms of the slab's 79 (Ge₅₄H₂₂O₃), in a periodic cell of 12.00 by 12.00 Å at 120° (1.25 nm²) that is 27.5 Å high. The cell's sides and the held atoms' places were set beforehand, with our DFT code, another plane-wave PAW code.", "dft": "Plane-wave PAW DFT in VASP 6.6.1, with a cutoff of 500 eV, a 2×2 mesh of k-points shifted from Γ by 0.5 and 0.5 of a step, Gaussian smearing of 0.01 eV and a dipole correction. Each gas is one molecule in a box, at the same cutoff. The PAW datasets are VASP's Ge_GW, Ge_d, H_GW and O_GW_new, whose projectors are applied in real space on slabs. Of an element's two, the one with the d shell as valence is for its atoms in the bonds that the search named, those that leave, those bound to N, O or F before the step, and a gas's. Structures were converged on r²SCAN+rVV10's own forces, to 0.045 eV/Å unless a doubt says otherwise, by our optimiser, in which a learned potential only chooses the next point. Each energy is then a single point from a fresh start, with its total moment held at a whole number. Where a closed shell on a slab had orbitals that polarise easily, or a narrow gap, a start with opposed moments was tried too, and a triplet if that won, if the gap was narrow or, in r²SCAN+rVV10, if one atom had filled and empty levels close together. A molecule with a small gap was tried at other total moments. Other methods began from r²SCAN+rVV10's moments, and on a slab kept an open shell's total. The lowest state is given, and that search can miss a lower one. The values in HSE06-D3(BJ), rev-vdW-DF2 and RPBE are such single points on r²SCAN+rVV10's structures, and not those methods' own minima or saddles. RPBE has no dispersion term, so can put a state that dispersion binds, as it does a large adsorbed molecule, far too high. Short launches in RPBE start each run, seed its spins, and print the charges of r²SCAN+rVV10's orbitals, which they then hold still. Their energies and forces, of which VASP can warn, aren't used. HSE06's exact exchange is on VASP's coarser grid (PRECFOCK = Fast), which by an estimate puts about 1% of such cases off by 0.02 to 0.05 eV, or over 10% of a small value.", "search": "Paths were searched with the potential PET-MAD (PET-MAD-S 1.6, learned from r²SCAN without spin), with D3(BJ) added. From 1 choice of reacting atoms it relaxed 109 poses with the bonds half made, tried to climb from 19 of them to saddles, and drove the bonds from 10 other starts, and found 8 paths, repeats included. 5 of the lowest paths were then tried in DFT. The record gives one that runs downhill from the gas if there is one, and otherwise the lowest, preferring those without side reactions. Each saddle has a negative curvature in DFT, and was followed down on both sides. A lower path, or another reaction altogether, may exist. Any barrier between the gas and the path's start wasn't searched for in DFT. Beside those counts, a second search from 29 new starts, with another learned potential, offered DFT no further path. The lowest product was also sought by a second search, from new starts.", "clusters": "A value “on a cluster” is the slab's in HSE06-D3(BJ), plus the named method's less HSE06-D3(BJ)'s on H14Ge5O4, which is cut from each structure around the reacting atoms, with H on its 7 cut bonds. A gas is its own cluster. Those runs are PySCF's, all-electron and scalar-relativistic (X2C), with density fitting and no counterpoise correction. The functionals are in x2c-TZVPPall with added diffuse functions, and the VV10 and rVV10 terms are evaluated on densities that were converged without them. Whatever the cluster leaves out, such as most of a molecule's binding by dispersion, stays the hybrid's. As a test of the cut, the change from r²SCAN+rVV10 to HSE06-D3(BJ) in the barrier differs by 0.05 eV between cluster and slab, or 3% of that value. In six steps of deposition, ωB97M-V's values on a cluster lay a mean 0.07 eV (6%) from its values on the whole slab in our DFT code, mostly binding more, and 0.19 eV (25%) for one adsorption.", "zero_point_terms": "They are harmonic, from the vibrations of 16 atoms at and around the reacting bonds, with all the others held. DFT's are from central differences of 0.03 Å, which soften the turning of an X–H, so that a free H₂'s or HF's reads up to about 200i cm⁻¹. "}, "known_errors": ["Where 17 saddles from the same search were set against experiments, mostly for small molecules on silicon and metals, r²SCAN+rVV10's energy from the gas was off by 0.38 eV on average (70% of their mean size), and too low in 16. Against seven measured activation energies of eliminations from silanes, halodisilanes and germanes in the gas, r²SCAN+rVV10 with zero-point terms was off by 0.18 eV on average (8%), and missed our mark on the changes between like reactions (0.28 eV off, or about 100% of their mean size). On those molecules ωB97M-V (7%) and CCSD(T) (5%) met our marks. The highest step of one atom's removal didn't predict the measured activation energies of eight whole etches of Si and SiO₂, and missed our mark. Three of those, all by halogens or their atoms, had a stage for which no path to a stable product was found, and the other five were off by 0.8 eV on average (about 80%). These checks, and any counts of repeated searches, are from calculations in our DFT code, another code. The quickest 26 of 28 steps that were searched afresh in both codes had the same sort of outcome, though in one a search found only a part of the path. Their r²SCAN+rVV10 barriers and other energies differed by a mean 0.018 eV (under 2%), and by at most 0.05 eV but for two reaction energies (0.13 and 0.28 eV), whose searches probably found different products. The other 2 weren't compared.", "In a random 44 steps with a whole barrier, a harder search from another seed moved that by a mean 0.04 eV (3%), and lowered no highest saddle by over 0.05 eV, but in two it found only a barrier 0.3 or 0.5 eV (5 or 48%) higher. Of eight with a partial or stray path, it lowered one by 1.05 eV (75% of those barriers' mean). Of 11 with no barrier, it gave a saddle in one. ", "Energies are electronic ones, extrapolated to no smearing, with no zero-point, thermal or entropy terms and no spin–orbit coupling. They hold for this slab and coverage, and the slab's size wasn't varied for this case.", "A surface that earlier steps prepared may not be in its lowest form. ", "The earlier steps leave the group in a pit, where its neighbours' new atoms can press on it, and its leaving relieves that strain. "], "reacting_bonds": {"mechanism_searched": "The reacting Ge atom gains OH, and the Ge atom from which it parts gains H.", "site_and_mechanism": "directly", "bonds_to_form": ["Ge46–O80", "Ge37–H81"], "bonds_to_break": ["O80–H81", "Ge46–Ge37"]}, "outcome": "One saddle was found on the path.", "values": [{"quantity": "barrier", "definition": "The energy of the saddle less that of the adsorbed complex. The path itself starts 0.05 eV above the latter, and no barrier between those two was calculated.", "eV": {"r²SCAN+rVV10": 1.61, "HSE06-D3(BJ)": 1.63, "rev-vdW-DF2": 1.53, "RPBE": 1.51, "ωB97M-V on a cluster": 1.72}, "agreement": "The slab's 3 methods with dispersion span 0.10 eV, or 6% of r²SCAN+rVV10's value.", "zero_point_term_to_add_eV": {"r²SCAN+rVV10": -0.02}}, {"quantity": "saddle's energy from the gas", "definition": "The energy of the saddle less that of the reactants apart. It's negative where the saddle lies below the gas's level.", "eV": {"r²SCAN+rVV10": 1.11, "HSE06-D3(BJ)": 1.16, "rev-vdW-DF2": 1.07, "RPBE": 1.32, "ωB97M-V on a cluster": 1.27}, "agreement": "The slab's 3 methods with dispersion agree on the sign, and span 0.09 eV, or 8% of r²SCAN+rVV10's value. RPBE, without dispersion, has the same sign as r²SCAN+rVV10.", "zero_point_term_to_add_eV": {"r²SCAN+rVV10": 0.08}}, {"quantity": "reverse barrier", "definition": "The energy of the saddle less that of the path's end.", "eV": {"r²SCAN+rVV10": 1.51, "HSE06-D3(BJ)": 1.54, "rev-vdW-DF2": 1.32, "RPBE": 1.63, "ωB97M-V on a cluster": 1.76}, "agreement": "The slab's 3 methods with dispersion span 0.22 eV, or 15% of r²SCAN+rVV10's value.", "zero_point_term_to_add_eV": {"r²SCAN+rVV10": 0.11}}, {"quantity": "adsorption energy", "definition": "The energy of the adsorbed complex less that of the reactants apart. It's negative where the gas binds, before it reacts. Only places near the reacting sites were searched.", "eV": {"r²SCAN+rVV10": -0.51, "HSE06-D3(BJ)": -0.47, "rev-vdW-DF2": -0.46, "RPBE": -0.19, "ωB97M-V on a cluster": -0.45}, "agreement": "The slab's 3 methods with dispersion agree on the sign, and span 0.05 eV, or 10% of r²SCAN+rVV10's value. RPBE, without dispersion, has the same sign as r²SCAN+rVV10.", "zero_point_term_to_add_eV": {"r²SCAN+rVV10": 0.1}}, {"quantity": "reaction energy", "definition": "The energy of the products apart less that of the reactants apart. It's negative where the step releases energy. The surface after was relaxed from this path's end, and may not be in its lowest form.", "eV": {"r²SCAN+rVV10": 0.01, "HSE06-D3(BJ)": 0.09, "rev-vdW-DF2": 0.13, "RPBE": -0.58, "ωB97M-V on a cluster": -0.06}, "agreement": "The slab's 3 methods with dispersion agree on the sign, and span 0.12 eV.", "zero_point_term_to_add_eV": {"r²SCAN+rVV10": -0.04}}, {"quantity": "reaction energy before anything leaves", "definition": "The energy of the path's end less that of the reactants apart.", "eV": {"r²SCAN+rVV10": -0.41, "HSE06-D3(BJ)": -0.38, "rev-vdW-DF2": -0.25, "RPBE": -0.31, "ωB97M-V on a cluster": -0.5}, "agreement": "The slab's 3 methods with dispersion agree on the sign, and span 0.16 eV, or 39% of r²SCAN+rVV10's value. RPBE, without dispersion, has the same sign as r²SCAN+rVV10.", "zero_point_term_to_add_eV": {"r²SCAN+rVV10": -0.02}}, {"quantity": "desorption energy of what leaves", "definition": "The energy of the products apart less that of the path's end. It includes the surface's relaxation afterwards, and no barrier to it was searched for.", "eV": {"r²SCAN+rVV10": 0.42, "HSE06-D3(BJ)": 0.46, "rev-vdW-DF2": 0.38, "RPBE": -0.26, "ωB97M-V on a cluster": 0.43}, "agreement": "The slab's 3 methods with dispersion agree on the sign, and span 0.08 eV, or 19% of r²SCAN+rVV10's value. RPBE, without dispersion, has the opposite sign to r²SCAN+rVV10.", "zero_point_term_to_add_eV": {"r²SCAN+rVV10": -0.01}}], "rate_constants": {"about": "log₁₀ of rates in s⁻¹ over one saddle at one site, by harmonic transition-state theory. Each takes its method's energies, and r²SCAN+rVV10's quantum vibrations of the atoms that the zero-point terms cover, with those under 50 cm⁻¹ raised to that. The spread is that of the methods with dispersion. It isn't the whole error, since tunnelling, other paths, anharmonic motion and the other atoms' entropy are left out. None is given where a barrier is too low for the theory, or from a molecule that the method binds by under 3kT. They haven't been checked against measurements, and aren't rates of growth or etching.", "tables": [{"of": "From the gas over the saddle. It's for a free site and an ideal gas at 1 Torr, and holds while adsorbed molecules mostly desorb again. None is given where they would mostly fill the site.", "rates": [{"celsius": 25, "log10_per_second": {"r²SCAN+rVV10": -17.7, "HSE06-D3(BJ)": -18.7, "rev-vdW-DF2": -17.1, "RPBE": -21.3, "ωB97M-V on a cluster": -20.4}, "spread_in_decades": 3.3}, {"celsius": 250, "log10_per_second": {"r²SCAN+rVV10": -9.4, "HSE06-D3(BJ)": -9.9, "rev-vdW-DF2": -9.0, "RPBE": -11.4, "ωB97M-V on a cluster": -10.9}, "spread_in_decades": 1.9}, {"celsius": 600, "log10_per_second": {"r²SCAN+rVV10": -4.9, "HSE06-D3(BJ)": -5.2, "rev-vdW-DF2": -4.6, "RPBE": -6.1, "ωB97M-V on a cluster": -5.8}, "spread_in_decades": 1.2}]}, {"of": "From the adsorbed complex over the saddle. The molecule can desorb instead, so this doesn't rank gases by how readily they react.", "rates": [{"celsius": 25, "log10_per_second": {"r²SCAN+rVV10": -14.8, "HSE06-D3(BJ)": -15.1, "rev-vdW-DF2": -13.5, "RPBE": -13.1, "ωB97M-V on a cluster": -16.6}, "spread_in_decades": 3.1}, {"celsius": 250, "log10_per_second": {"r²SCAN+rVV10": -3.4, "HSE06-D3(BJ)": -3.5, "rev-vdW-DF2": -2.6, "RPBE": null, "ωB97M-V on a cluster": -4.4}, "spread_in_decades": 1.8}, {"celsius": 600, "log10_per_second": {"r²SCAN+rVV10": 2.7, "HSE06-D3(BJ)": 2.6, "rev-vdW-DF2": 3.1, "RPBE": null, "ωB97M-V on a cluster": 2.0}, "spread_in_decades": 1.1}]}, {"of": "Backwards from the path's end over the saddle. The molecule can desorb instead, so this doesn't rank gases by how readily they react.", "rates": [{"celsius": 25, "log10_per_second": {"r²SCAN+rVV10": -16.2, "HSE06-D3(BJ)": -16.6, "rev-vdW-DF2": -12.9, "RPBE": null, "ωB97M-V on a cluster": -20.5}, "spread_in_decades": 7.6}, {"celsius": 250, "log10_per_second": {"r²SCAN+rVV10": -4.7, "HSE06-D3(BJ)": -4.9, "rev-vdW-DF2": -2.8, "RPBE": null, "ωB97M-V on a cluster": -7.1}, "spread_in_decades": 4.3}, {"celsius": 600, "log10_per_second": {"r²SCAN+rVV10": 1.4, "HSE06-D3(BJ)": 1.2, "rev-vdW-DF2": 2.5, "RPBE": null, "ωB97M-V on a cluster": -0.1}, "spread_in_decades": 2.6}]}]}, "notes": ["A separate search over sites and conformers found no product of this equation alone that lies more than 0.05 eV below this path's."], "states": {"about": "All of these are r²SCAN+rVV10's, unless a key names another method. An atom's number is its place in the cell, and a bonded neighbour is any atom within about 1.3 times the sum of the covalent radii, which at a saddle can be a mere contact. Energies count from the surface before the step, with any arriving gas far away. An imaginary wavenumber is from DFT's curvature along a direction that the optimiser's model gave, so its size is roughly a lower limit. Stiff vibrations are the harmonic ones above 1300 cm⁻¹, of the atoms around the reacting bonds alone. A slab's gap and edges are those of the whole thin slab at its k-points, surface states and underside included, so they aren't the material's own. Those points omit Γ, so they can overstate even the slab's gap, and serve only to compare states. Where a molecule has no bound empty level, its LUMO is a state of its box. The dipole is the whole cell's, and is positive where its positive end is on top. Bader's charges are left out where their basins were doubtful, and on a slab with covalent bonds between like atoms, where their signs can mislead. Hirshfeld's are on another scale, and are usually several times smaller. ", "in_order": [{"state": "the surface before the step", "is": "a minimum", "lengths_Å": {"Ge46–Ge37": 2.47}, "stiff_vibrations_per_cm": [2012, 2071, 3751, 3765, 3770], "bonded_neighbours_Å": {"Ge37": "Ge47 2.43, Ge52 2.44, Ge46 2.47, Ge28 2.53", "Ge46": "O74 1.79, O77 1.79, O72 1.79, Ge37 2.47"}, "hirshfeld_charges_e": {"Ge37": 0.03, "Ge46": 0.44}, "gap_eV": {"r²SCAN+rVV10": 1.5, "HSE06-D3(BJ)": 1.86}, "band_edges_from_the_vacuum_eV": {"r²SCAN+rVV10": {"highest_filled": -4.72, "lowest_empty": -3.22}, "HSE06-D3(BJ)": {"highest_filled": -4.92, "lowest_empty": -3.06}}, "dipole_e_Å": 0.0}, {"state": "the arriving gas", "is": "a molecule of H₂O", "lengths_Å": {"O80–H81": 0.96}, "stiff_vibrations_per_cm": [1629, 3778, 3882], "bonded_neighbours_Å": {"O80": "H81 0.96, H82 0.96", "H81": "O80 0.96"}, "hirshfeld_charges_e": {"O80": -0.31, "H81": 0.15}, "homo_lumo_gap_eV": {"r²SCAN+rVV10": 7.19, "HSE06-D3(BJ)": 7.95}}, {"state": "the adsorbed complex", "is": "a minimum off the path, the lowest that was found with the gas whole, which may lie at another site", "energy_eV": -0.51, "lengths_Å": {"O80–H81": 0.96, "O80–H79": 1.79, "H82–O72": 1.88}, "stiff_vibrations_per_cm": [1629, 2015, 2078, 3356, 3560, 3768, 3769, 3825], "bonded_neighbours_Å": {"O72": "H73 0.96, Ge46 1.82", "H79": "O77 0.99", "O80": "H81 0.96, H82 0.98", "H81": "O80 0.96", "H82": "O80 0.98"}, "hirshfeld_charges_e": {"O72": -0.29, "H79": 0.1, "O80": -0.26, "H81": 0.15, "H82": 0.12}, "gap_eV": {"r²SCAN+rVV10": 1.5, "HSE06-D3(BJ)": 1.86}, "dipole_e_Å": -0.12}, {"state": "the path's start", "is": "a minimum", "energy_eV": -0.46, "lengths_Å": {"Ge46–O80": 3.44, "Ge37–H81": 5.19, "O80–H81": 0.96, "Ge46–Ge37": 2.48}}, {"state": "the saddle", "is": "a saddle", "energy_eV": 1.11, "lengths_Å": {"Ge46–O80": 1.95, "Ge37–H81": 2.91, "O80–H81": 1.0, "Ge46–Ge37": 3.22}, "angles_deg": {"H81–O80–Ge46": 115, "Ge37–Ge46–O80": 78, "O80–H81–Ge37": 111, "Ge46–Ge37–H81": 49}, "stiff_vibrations_per_cm": [1504, 1961, 1968, 2982, 3547, 3594, 3642, 3808], "bonded_neighbours_Å": {"Ge37": "Ge52 2.45, Ge47 2.46, Ge28 2.58", "Ge46": "O72 1.74, O74 1.76, O77 1.77, O80 1.95", "O80": "H82 0.97, H81 1.00, Ge46 1.95", "H81": "O80 1.00"}, "hirshfeld_charges_e": {"Ge37": -0.05, "Ge46": 0.6, "O80": -0.14, "H81": 0.11}, "gap_eV": {"r²SCAN+rVV10": 1.2, "HSE06-D3(BJ)": 1.61}, "dipole_e_Å": 0.04}, {"state": "the path's end", "is": "a minimum", "energy_eV": -0.41, "lengths_Å": {"Ge46–O80": 1.76, "Ge37–H81": 1.53, "O80–H81": 2.84, "Ge46–Ge37": 4.23}, "stiff_vibrations_per_cm": [2037, 2049, 2114, 3718, 3763, 3777, 3808], "bonded_neighbours_Å": {"Ge37": "H81 1.53, Ge47 2.41, Ge52 2.41, Ge28 2.44", "Ge46": "O77 1.76, O72 1.76, O74 1.76, O80 1.76", "O80": "H82 0.97, Ge46 1.76", "H81": "Ge37 1.53"}, "hirshfeld_charges_e": {"Ge37": 0.05, "Ge46": 0.63, "O80": -0.28, "H81": -0.06}, "gap_eV": {"r²SCAN+rVV10": 1.55, "HSE06-D3(BJ)": 1.89}, "dipole_e_Å": 0.03}, {"state": "the surface after the step", "is": "a minimum", "lengths_Å": {"Ge37–H81": 1.53}, "stiff_vibrations_per_cm": [2064, 2068, 2104], "bonded_neighbours_Å": {"Ge37": "H81 1.53, Ge47 2.41, Ge52 2.41, Ge28 2.44", "H81": "Ge37 1.53"}, "hirshfeld_charges_e": {"Ge37": 0.05, "H81": -0.06}, "gap_eV": {"r²SCAN+rVV10": 1.56, "HSE06-D3(BJ)": 1.9}, "band_edges_from_the_vacuum_eV": {"r²SCAN+rVV10": {"highest_filled": -4.71, "lowest_empty": -3.15}, "HSE06-D3(BJ)": {"highest_filled": -4.89, "lowest_empty": -3.0}}, "dipole_e_Å": 0.0}, {"state": "the leaving gas", "is": "a molecule of GeH₄O₄", "lengths_Å": {"Ge46–O80": 1.76}, "stiff_vibrations_per_cm": [3801, 3802, 3808, 3808], "bonded_neighbours_Å": {"Ge46": "O80 1.76, O74 1.76, O77 1.76, O72 1.76", "O80": "H82 0.96, Ge46 1.76"}, "hirshfeld_charges_e": {"Ge46": 0.63, "O80": -0.32}, "homo_lumo_gap_eV": {"r²SCAN+rVV10": 6.63, "HSE06-D3(BJ)": 7.6}}]}, "structures": {"about": "Positions in Å of the reacting groups and the atoms that hold them, with the vacuum along +z. The minima and saddles are r²SCAN+rVV10's. The slab is periodic in its plane, so two bonded atoms may be printed a cell apart.", "the path's start": "Ge28 2.08 8.04 11.75; Ge37 1.88 8.16 14.28; Ge46 2.96 7.42 16.38; Ge47 1.90 10.52 14.86; Ge52 -0.15 6.95 14.88; O72 1.99 8.21 17.63; H73 2.48 8.98 17.99; O74 2.78 5.69 16.82; H76 2.30 5.66 17.66; O77 4.68 7.81 16.79; H79 5.10 7.01 17.14; O80 3.99 10.02 18.38; H81 4.20 10.89 18.03; H82 4.55 9.39 17.88", "the saddle": "Ge28 2.05 8.05 11.85; Ge37 2.15 7.98 14.43; Ge46 2.93 7.19 17.45; Ge47 1.93 10.40 14.81; Ge52 -0.06 6.98 14.81; O72 2.07 8.61 17.96; H73 1.94 9.27 17.26; O74 2.03 5.70 17.18; H76 1.19 5.88 16.73; O77 3.93 6.64 18.80; H79 3.54 5.86 19.21; O80 4.64 7.78 16.72; H81 4.74 7.70 15.73; H82 5.37 7.31 17.18", "the path's end": "Ge28 2.00 8.08 11.64; Ge37 1.90 8.14 14.08; Ge46 3.10 7.43 18.07; Ge47 1.99 10.43 14.84; Ge52 -0.04 6.91 14.83; O72 1.63 8.37 18.28; H73 1.77 9.29 18.05; O74 2.61 5.91 17.34; H76 1.71 5.99 17.00; O77 3.99 7.06 19.54; H79 3.66 6.25 19.96; O80 4.22 8.38 17.10; H81 3.12 7.44 14.66; H82 5.10 8.38 17.50"}, "run_times": ["relaxations with the learned potential PET-MAD and D3(BJ), 2 runs (73 to 79 atoms): 31 to 250 s each on 8 vCPUs (Intel Xeon).", "search for the lowest product with the learned potential PET-MAD and D3(BJ), 3 runs (76 to 82 atoms): 125 to 476 s each on 16 vCPUs (AMD EPYC).", "search for the step's paths with the learned potential PET-MAD and D3(BJ) (82 atoms): 2,628 s on 16 vCPUs (AMD EPYC).", "starts for a second search with the learned potential PET-MAD and D3(BJ) (82 atoms): 335 s on 8 vCPUs (AMD EPYC).", "searches for saddles and their ends with a learned potential, and not DFT (82 atoms): 122 s on one shared H100.", "first guesses at the step's saddles with the learned potential PET-MAD and D3(BJ) (82 atoms): 294 s on 16 vCPUs (AMD EPYC).", "relaxations with a learned potential, and not DFT (73 atoms): 6 s on one shared H100.", "checks of the proposed structures with the learned potential PET-MAD and D3(BJ) (82 atoms): 59 s on 8 vCPUs (AMD EPYC).", "single points of a molecule or a capped cluster in HSE06-D3(BJ), ωB97M-V, r²SCAN+rVV10, in a triple-zeta basis, in PySCF, 4 runs (20 to 23 atoms): 164 to 205 s each on 16 vCPUs (AMD EPYC, Intel Xeon).", "single points of a molecule or a capped cluster in HSE06-D3(BJ), ωB97M-V, r²SCAN+rVV10, in a triple-zeta basis, in PySCF, 3 runs (3 to 14 atoms): 12 to 92 s each on 8 vCPUs (AMD EPYC)."]}